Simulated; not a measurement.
{"formula": "TiCu4", "space_group": "Pnma", "property": "relaxed structure and formation energy", "method": {"name": "r²SCAN", "program": "dft", "known_error": "On alloys and other crystals with few anions or none in our tests, it missed measured formation enthalpies by 0.05 eV per atom and volumes by 1.5% on average."}, "notes": ["A learned potential took the relaxation's first steps, and DFT finished it. No distortion of lower symmetry was looked for, except any that an order of spins or orbitals brings, so the crystal may be unstable against one.", "The hull is built from a list of measured and predicted phases of these elements, in the same method. Most of those were relaxed by a learned potential and then loosely by DFT, which in a few left the potential's cell as it was.", "In our tests the cohesive energies of 22 transition metals missed by 0.4 eV per atom on average, and a compound carries its elements' errors in proportion.", "The states at the Fermi level are averaged over about 0.1 eV.", "A label such as Cu1 counts that element's sites, in the structure's order.", "The formation energy is relative to ω-Ti (lower in r²SCAN than its usual form) and fcc Cu."], "structure": {"cell": {"a": 4.481, "b": 4.296, "c": 12.811}, "sites": [["Ti", "4c", 0.1518, 0.25, 0.0969], ["Cu", "4c", 0.1519, 0.25, 0.2995], ["Cu", "4c", 0.1591, 0.25, 0.503], ["Cu", "4c", 0.1743, 0.25, 0.702], ["Cu", "4c", 0.181, 0.25, 0.8951]], "relaxed_in": "r²SCAN", "before_relaxation": {"source": "a calculated one from the Materials Project", "space_group": "Pnma", "cell": {"a": 4.468, "b": 4.299, "c": 12.839}, "sites": [["Ti", "4c", 0.1567, 0.25, 0.097], ["Cu", "4c", 0.1575, 0.25, 0.2994], ["Cu", "4c", 0.1616, 0.25, 0.5027], ["Cu", "4c", 0.1736, 0.25, 0.7022], ["Cu", "4c", 0.1787, 0.25, 0.8952]]}}, "values": {"formation_energy_eV_per_atom": -0.091, "energy_above_hull_meV_per_atom": 0, "cohesive_energy_eV_per_atom": 4.14, "band_gap_eV": 0.0, "states_at_fermi_level_per_eV_per_atom": 0.46, "unenhanced_sommerfeld_coefficient_mJ_per_K2_per_mol_of_atoms": 1.09, "density_g_per_cm3": 8.13, "volume_Å3_per_atom": 12.33, "magnetic_order": "none", "dimensions_of_bonding": 3, "is_polar": false, "nearest_neighbours_Å": {"Cu–Cu": 2.47, "Ti–Cu": 2.55}, "neighbours": {"Ti": "12 Cu at 2.55 to 2.65 Å [anticuboctahedron]", "Cu1": "9 Cu (4 at 2.58, 4 at 2.60 and 1 at 2.61 Å) and 3 Ti at 2.60 Å [anticuboctahedron]", "Cu2": "8 Cu at 2.51 to 2.68 Å and 4 Ti (1 at 2.55, 2 at 2.60 and 1 at 2.61 Å) [anticuboctahedron]", "Cu3": "10 Cu at 2.47 to 2.60 Å and 2 Ti at 2.65 Å [anticuboctahedron]", "Cu4": "9 Cu at 2.47 to 2.68 Å and 3 Ti (1 at 2.59 and 2 at 2.62 Å) [anticuboctahedron]"}, "shortest_distances_of_other_pairs_Å": {"Ti–Ti": 3.55}, "lowest_mixture_of_other_formulas": [{"formula": "TiCu3", "space_group": "Pmmn", "share_of_atoms": 0.8, "formation_energy_eV_per_atom": -0.099, "structure_is_from": "the Materials Project"}, {"formula": "Cu", "share_of_atoms": 0.2}], "energy_above_that_mixture_meV_per_atom": -12}, "measured": ["Measured: formation enthalpy -27.65 kJ/mol (calorimetry).", "Measured: formation enthalpy -27.65 kJ/mol, or -0.05731 eV/atom (calorimetry)."], "notes_on_the_results": {"notes": ["Another structure of this formula, one built by analogy with a form of TiAu₄, in space group I4/m, lies 8 meV per atom above the crystal.", "The relaxed crystal is itself among the listed phases, one from the Materials Project, and the Materials Project or the COD lists a sample in its space group.", "No lower state came from starting with parallel or opposed spins."]}, "run_times": {"relaxation_and_ground_state": ["r²SCAN single point, 3 runs (20 atoms): from 20 s (120 k-points, light settings) to 2.0 min (40 k-points, spin-polarised) on 4 vCPUs (AMD EPYC), summing to 2.6 min.", "r²SCAN single point, 9 runs: from 14 s (20 atoms, 120 k-points, spin-polarised, light settings) to 64 s (40 atoms, 64 k-points, spin-polarised, light settings) on 16 vCPUs (AMD EPYC), summing to 6.2 min.", "r²SCAN relaxation (20 atoms, 144 k-points, 5 steps): 47 s on 16 vCPUs (AMD EPYC).", "r²SCAN single point with band energies (20 atoms, 196 k-points, bands at 183 k-points): 27 s on 16 vCPUs (AMD EPYC).", "Together these used 2.2 vCPU-hours."]}}